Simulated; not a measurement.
{"material": "amorphous Hf₅₃La₁₉Y₁₉Si₉ oxide", "family": "amorphous high-κ oxides", "design": {"base": "Hf", "second": "La", "second_percent": 19, "third": "Si", "third_percent": 9, "fourth": "Y", "fourth_percent": 19, "nitrogen": 0}, "nominal_atomic_percent": {"Hf": 18.86, "La": 6.76, "O": 64.41, "Si": 3.2, "Y": 6.76}, "method": "One cell of this glass, which learned potentials quenched from the melt and DFT then relaxed. One cell's values scatter about the glass's. Springs kept the hot anions from pairing. So fast a quench leaves more disorder than a real glass has, and the composition may really crystallise or unmix. VASP then calculated the cells in r²SCAN+rVV10 at one k-point, without spin. A learned potential proposes how the ions follow a strain or a field, and directions in which it slides are pinned. That can leave one cell's modulus a fifth too high. The moduli are Voigt's averages, an upper bound. Neighbours are counted within 1.32 times the cation's usual distance to its three nearest anions, and their means are over the cations. The mean bond length averages each kind of bond's median. The formation energy is from the elements' crystals and molecules, with no correction. The electrons' responses are plain r²SCAN's. The spectrum is of independent electrons on a finer mesh, with the empty bands raised by HSE06's shift. Tauc's line is fitted where α is 30,000 to 200,000 per cm, and no gap is given where it ends well below the cells' lowest transitions. The index is at 633 nm, from ε∞ in a finite field, with that spectrum's dispersion.", "check_against_measurements": {"summary": "Against measurements on dense films and bulk glasses of oxides and oxynitrides, this method's mean error, and its root-mean-square error in a change, were: density 1% low and 5% (45 cases); Young's modulus 18% low and 21% (29 cases); index 1% high and 3% (34 cases); dielectric constant κ 3% low and 37% (76 cases); Tauc gap 13% low and 23% (31 cases, and 1 with no value). Over amorphous materials of all sorts, they were 1% high and 2% for 50 bond lengths, and 1% high and 13% for 53 coordination numbers. No formation energy or thermal conductivity was compared.", "properties": {"density": {"bar": "met", "least_change_taken_as_resolved": "12%"}, "Young's modulus": {"bar": "missed, with an error in a change of 21% (23% among films), against a bar of 11% and 64% for predicting no change", "least_change_taken_as_resolved": "26%"}, "refractive index": {"bar": "missed, with an error in a change of 4.1% among films, against a bar of 3.5% and 19% for predicting no change", "least_change_taken_as_resolved": "7%"}, "dielectric constant κ": {"bar": "missed, with an error in a change of 37% (45% among films), against a bar of 15% and 90% for predicting no change", "least_change_taken_as_resolved": "57%"}, "Tauc gap": {"bar": "missed, with an error in a change of 23%, against a bar of 9% and 39% for predicting no change", "least_change_taken_as_resolved": "26%"}, "mean bond length": {"bar": "missed, with an error in a change of 2.7% among films, against a bar of 2% and 22% for predicting no change", "least_change_taken_as_resolved": "4%"}, "mean coordination number": {"bar": "missed, with an error in a change of 13% (15% among films), against a bar of 10% and 69% for predicting no change", "least_change_taken_as_resolved": "17%"}}}, "atoms_in_the_cell": {"Hf": 19, "La": 7, "O": 65, "Si": 3, "Y": 7}, "density_g_per_cm3": 7.403, "youngs_modulus_gpa": 114.403, "mean_coordination": 6.139, "mean_bond_length_angstrom": 2.204, "formation_energy_ev_per_atom": -3.732, "bulk_modulus_gpa": 103.757, "shear_modulus_gpa": 43.458, "failures": [], "structure_from_the_learned_potential": {"cubic_cell_side_angstrom": 11.139, "positions_angstrom": {"Hf": [[2.869, 8.658, 10.831], [6.429, 5.227, 8.129], [9.547, 0.923, 0.898], [8.889, 7.414, 2.674], [2.725, 0.032, 5.552], [5.925, 4.774, 3.168], [8.935, 4.109, 1.834], [2.834, 3.316, 3.581], [3.672, 8.606, 7.123], [4.389, 5.84, 5.818], [6.27, 1.542, 2.697], [3.629, 7.134, 2.784], [4.71, 0.05, 9.094], [0.641, 9.655, 2.78], [3.392, 3.628, 9.109], [8.447, 0.522, 9.003], [1.485, 3.376, 0.609], [1.185, 1.131, 8.365], [4.419, 5.886, 10.936]], "La": [[7.3, 8.372, 7.54], [6.393, 9.2, 0.62], [5.433, 2.391, 6.236], [9.744, 3.719, 9.268], [10.692, 1.661, 4.37], [8.891, 5.039, 5.373], [1.152, 6.452, 8.593]], "O": [[4.948, 2.992, 3.41], [9.633, 6.814, 9.716], [10.987, 9.427, 4.596], [10.982, 8.031, 7.462], [8.466, 2.056, 10.494], [7.007, 1.281, 4.752], [4.373, 10.017, 5.726], [7.562, 3.649, 8.185], [2.332, 2.07, 2.076], [1.903, 9.76, 1.132], [7.326, 9.846, 5.625], [5.107, 0.037, 3.184], [8.013, 7.429, 0.618], [3.941, 10.464, 10.752], [4.58, 4.343, 7.322], [0.915, 0.821, 6.322], [6.921, 3.471, 1.815], [0.601, 4.828, 10.611], [3.149, 0.476, 7.771], [4.815, 7.842, 10.694], [10.767, 0.222, 2.315], [7.408, 8.783, 2.734], [5.533, 4.536, 9.905], [5.267, 9.541, 8.17], [5.095, 5.911, 1.761], [6.146, 4.652, 5.245], [1.725, 7.651, 3.262], [9.957, 5.749, 1.882], [10.449, 2.82, 0.979], [7.764, 5.599, 3.109], [7.845, 6.197, 7.022], [10.348, 3.24, 6.435], [3.409, 1.957, 5.16], [1.277, 3.508, 4.891], [10.497, 8.348, 1.839], [9.731, 6.967, 4.463], [2.754, 8.472, 8.837], [4.939, 7.293, 4.417], [7.955, 0.776, 1.938], [1.926, 2.237, 9.929], [9.34, 0.402, 5.73], [5.271, 7.042, 7.171], [7.021, 6.66, 9.502], [10.259, 1.545, 8.661], [0.308, 5.49, 6.406], [1.678, 4.573, 2.199], [3.702, 5.172, 3.95], [2.133, 10.864, 3.666], [1.649, 3.535, 7.662], [3.38, 3.962, 0.017], [4.467, 8.823, 2.161], [9.29, 10.622, 10.701], [0.632, 10.494, 8.85], [6.615, 0.195, 9.895], [2.736, 6.823, 6.376], [3.233, 5.664, 9.263], [8.354, 4.833, 10.958], [2.867, 6.864, 0.855], [8.994, 9.893, 8.204], [0.968, 7.825, 10.55], [7.218, 0.812, 7.277], [1.946, 9.368, 6.253], [9.292, 3.301, 3.611], [4.836, 2.146, 8.99], [5.241, 1.412, 0.979]], "Si": [[0.682, 3.912, 6.364], [8.288, 6.419, 10.52], [7.748, 0.264, 5.811]], "Y": [[0.684, 7.463, 5.332], [10.817, 10.069, 6.706], [10.442, 8.972, 9.767], [0.685, 6.508, 1.195], [3.437, 0.142, 1.759], [5.759, 9.343, 4.105], [6.336, 2.611, 10.684]]}}, "structure_relaxed_by_dft": {"cubic_cell_side_angstrom": 11.108, "positions_angstrom": {"Hf": [[2.859, 8.652, 10.803], [6.399, 5.215, 8.05], [9.526, 0.93, 0.892], [8.863, 7.4, 2.647], [2.718, 0.028, 5.541], [5.908, 4.798, 3.19], [8.907, 4.098, 1.831], [2.831, 3.298, 3.576], [3.654, 8.582, 7.11], [4.364, 5.815, 5.787], [6.241, 1.554, 2.707], [3.612, 7.074, 2.743], [4.712, 0.053, 9.081], [0.631, 9.623, 2.769], [3.412, 3.635, 9.106], [8.426, 0.535, 8.987], [1.5, 3.368, 0.603], [1.214, 1.123, 8.366], [4.472, 5.921, 10.864]], "La": [[7.285, 8.364, 7.569], [6.37, 9.296, 0.674], [5.432, 2.375, 6.282], [9.736, 3.722, 9.25], [10.683, 1.627, 4.354], [8.873, 5.013, 5.377], [1.148, 6.426, 8.574]], "O": [[4.922, 3.001, 3.396], [9.554, 6.779, 9.67], [10.943, 9.411, 4.587], [10.946, 8.001, 7.446], [8.437, 2.063, 10.458], [6.958, 1.25, 4.746], [4.352, 9.949, 5.679], [7.547, 3.647, 8.085], [2.283, 2.06, 2.079], [1.87, 9.754, 1.112], [7.315, 9.786, 5.626], [5.145, 11.083, 3.111], [7.952, 7.439, 0.6], [3.928, 10.456, 10.734], [4.525, 4.345, 7.289], [0.92, 0.823, 6.322], [6.906, 3.469, 1.849], [0.607, 4.799, 10.536], [3.159, 0.452, 7.736], [4.828, 7.888, 10.68], [10.727, 0.227, 2.312], [7.404, 8.793, 2.732], [5.481, 4.487, 9.812], [5.254, 9.525, 8.131], [5.072, 5.852, 1.729], [6.144, 4.615, 5.28], [1.711, 7.633, 3.224], [9.895, 5.756, 1.788], [10.423, 2.829, 0.948], [7.752, 5.596, 3.104], [7.838, 6.218, 7.014], [10.302, 3.235, 6.445], [3.427, 1.933, 5.145], [1.278, 3.462, 4.893], [10.46, 8.343, 1.796], [9.745, 6.916, 4.405], [2.739, 8.45, 8.819], [5.044, 7.143, 4.305], [7.929, 0.812, 1.926], [1.964, 2.209, 9.936], [9.312, 0.406, 5.728], [5.263, 7.039, 7.103], [6.915, 6.61, 9.492], [10.251, 1.533, 8.669], [0.327, 5.469, 6.396], [1.687, 4.586, 2.186], [3.657, 5.151, 3.951], [2.108, 10.85, 3.658], [1.63, 3.5, 7.673], [3.388, 3.986, 0.021], [4.418, 8.786, 2.172], [9.23, 10.583, 10.693], [0.646, 10.461, 8.878], [6.603, 0.174, 9.904], [2.727, 6.825, 6.322], [3.25, 5.683, 9.229], [8.258, 4.805, 10.929], [2.882, 6.839, 0.817], [8.986, 9.87, 8.204], [0.963, 7.79, 10.525], [7.186, 0.786, 7.275], [1.924, 9.346, 6.247], [9.305, 3.302, 3.607], [4.846, 2.131, 8.93], [5.204, 1.436, 0.982]], "Si": [[0.682, 3.883, 6.362], [8.212, 6.397, 10.491], [7.721, 0.242, 5.802]], "Y": [[0.68, 7.444, 5.31], [10.791, 10.037, 6.711], [10.399, 8.936, 9.785], [0.689, 6.486, 1.193], [3.414, 0.148, 1.758], [5.749, 9.265, 4.107], [6.315, 2.631, 10.682]]}}, "run_times": ["melt and quench on the learned potential PET-MAD-S 1.6 (with VASP's single points, to correct its pressure), 6 runs (99 to 101 atoms): 6,618 to 9,684 s each on 4 vCPUs (AMD EPYC).", "r²SCAN+rVV10 relaxation in VASP, 6 runs (99 to 101 atoms): 591 to 2,462 s each on 16 vCPUs (AMD EPYC).", "r²SCAN response to a field in VASP, 4 runs (99 to 101 atoms): 1,670 to 2,593 s each on 16 vCPUs (AMD EPYC, Intel Xeon).", "r²SCAN+rVV10 force constants in VASP, 4 runs (99 to 101 atoms): 773 to 1,478 s each on 16 vCPUs (AMD EPYC, Intel Xeon).", "r²SCAN+rVV10 elastic constants in VASP, with no result: 1,871 s on 16 vCPUs (Intel Xeon).", "HSE06 levels in VASP, 4 runs (99 to 101 atoms): 230 to 566 s each on 16 vCPUs (AMD EPYC, Intel Xeon).", "r²SCAN optical spectrum in VASP, 4 runs (99 to 101 atoms): 809 to 1,295 s each on 16 vCPUs (AMD EPYC).", "r²SCAN+rVV10 elastic constants in VASP, 5 runs (99 to 101 atoms): 1,242 to 2,901 s each on 16 vCPUs (AMD EPYC, Intel Xeon)."]}